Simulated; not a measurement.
{"formula": "Gd2YCuAl3Si2", "space_group": "Amm2", "property": "Mössbauer parameters", "of": {"nucleus": "155Gd"}, "method": {"name": "r²SCAN", "program": "dft", "known_error": "In our tests its isomer shifts missed 17 measured ones by 0.02 mm/s on average, of a range of 0.7."}, "notes": ["The parameters are for atoms at rest. Velocities are for the γ ray of 86.5 keV. The coupling is eQVzz, for the ground level's tabulated quadrupole moment Q of +1270 mb (Stone, IAEA, INDC(NDS)-0833, 2021).", "The isomer shift is against a source in SmPd₃, from the density at the nucleus by a straight line that is fitted to the measured shifts of 17 sites. Thirteen of those sites are in closely related silicides, and none is in an oxide. In our tests on three metals, Vzz was 0.4 to 1.6 times the measured one.", "Spin–orbit coupling is left out, which can move the gradients at and beside Gd. In our tests it moved some heavy elements' by next to nothing, and Bi's in Bi₂Se₃ by over half.", "The gradients are those of the magnetic state, whose order, uneven filling of the orbitals or slight distortion can give a site a gradient or an asymmetry that the structure's symmetry forbids.", "The remaining notes are on the crystal's structure and ground state.", "r²SCAN can choose the wrong magnetic order in a metal."], "values": {"sites": {"Gd": {"isomer_shift_mm_per_s": 0.44, "quadrupole_coupling_mm_per_s": 2.64, "Vzz_1e21_V_per_m2": 5.99, "asymmetry": 0.35, "Vzz_axis": "towards a neighbouring Cu"}}}, "structure": {"cell": {"a": 4.195, "b": 11.995, "c": 6.936}, "sites": [["Gd", "4d", 0, 0.2032, 0], ["Y", "2a", 0, 0, 0.3907], ["Cu", "2a", 0, 0, 0.7942], ["Al", "2b", 0.5, 0, 0.0322], ["Al", "4e", 0.5, 0.1175, 0.6789], ["Si", "4e", 0.5, 0.1656, 0.297]], "relaxed_in": "r²SCAN", "starting_structure": "a calculated one from the Open Quantum Materials Database"}, "ground_state": {"method": "r²SCAN", "program": "dft", "energy_above_hull_meV_per_atom": 22, "magnetic_order": "antiferromagnetic"}, "notes_on_the_results": {"notes": ["No hyperfine field is given, since in our tests at Eu and Gd its contact part was 3 to 8 times the whole measured field."]}, "run_times": {"this_property": ["r²SCAN single point with electric field gradients, 2 runs (18 atoms, spin-polarised): 88 s (288 k-points) and 1.9 min (576 k-points) on 16 vCPUs (Intel Xeon)."]}}